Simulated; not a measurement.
{"formula": "Sc3Fe4Si4", "space_group": "Immm", "property": "magnetic moments under pressure", "method": {"name": "r²SCAN, from cells of slightly less and more volume with the shape and atoms relaxed, at 0 K", "program": "dft", "known_error": "In our tests of r²SCAN on three strongly magnetic metals, the net moment's fall with pressure was within 12% of the measured one in two of them, but three times too small in YFe₂, and in 29 crystals whose d ln m/d ln V was 1 or more, another meta-GGA found no magnetic order in half, and typically differed by a factor of two in the rest."}, "notes": ["The remaining notes are on the crystal's structure and ground state.", "r²SCAN puts the magnetic metals Cr, Fe and Co too low in energy beside many of their compounds, so one that has been made can seem unstable, most of all where that element is among its competing phases.", "r²SCAN can give a metal moments that are too large, or that the real one lacks, and can choose the wrong order."], "caution": "Some of these results are doubtful; see the notes after them.", "values": {"log_moment_slope_with_log_volume": 1.22, "hydrostatic_bulk_modulus_GPa": 121}, "structure": {"cell": {"a": 3.945, "b": 6.543, "c": 12.701}, "sites": [["Sc", "2a", 0, 0, 0], ["Sc", "4j", 0.5, 0, 0.375], ["Fe", "8l", 0, 0.3169, 0.3236], ["Si", "4h", 0, 0.1899, 0.5], ["Si", "4i", 0, 0, 0.2238]], "relaxed_in": "r²SCAN", "starting_structure": "a calculated one from the Alexandria database"}, "ground_state": {"method": "r²SCAN", "program": "dft", "energy_above_hull_meV_per_atom": 21, "magnetic_order": "antiferromagnetic"}, "notes_on_the_results": {"notes": ["With 2% less and more volume (steps of 0.02 in ln V), and the shape and atoms relaxed, in the same magnetic order, the pressure changes by +2.52 and −2.33 GPa, which is a bulk modulus of 121 GPa. Each 1% of volume changes a by 0.33%, b by 0.34% and c by 0.32%.", "The integral of the spin density's size, which is 1.00 μB per atom, changes by −2.49% when squeezed and by +2.38% when stretched, so d ln m/d ln V is 1.22.", "Its elastic constants didn't settle whether the structure is mechanically stable, and these results are for it with its symmetry kept.", "The remaining notes are on the crystal's structure and ground state.", "In its magnetic order, a distortion shifts atoms by up to 0.02 Å, which is averaged out in the structure that is given."]}, "run_times": {"this_property": ["r²SCAN relaxation in a fixed cell, 7 runs (22 atoms, 256 k-points, spin-polarised): from 38 s (2 steps) to 4.3 min (4 steps) on 16 vCPUs, summing to 13 min."]}}